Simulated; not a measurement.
{"property": "adsorption energy", "adsorbate": "MeOH", "adsorbate_name": "methanol", "adsorbate_formula": "CH4O", "surface": "TiN(111), with a full layer of O in the places of the next N, and H on one O in three", "series": ["Adsorption of water and the alcohols, ROH, on TiN(111), with a full layer of O in the places of the next N, and H on one O in three, changing the group R", "Adsorption of MeOH on the metals, nitrides and oxides that meet in selective deposition, changing the surface", "Adsorption of MeOH on TiN(111), changing how the surface is ended"], "definition": "The energy of the slab with one adsorbate, less those of the relaxed clean slab and the free adsorbate, so that a negative one means binding. It has no zero-point, thermal or spin–orbit term.", "method": "Plane-wave PAW DFT, with a dipole correction and Gaussian smearing of 0.2 eV, extrapolated to none. r²SCAN+rVV10 relaxed the slabs at a cutoff of 570 eV with a shifted 2×2 mesh, and their energies are single points with a shifted 3×3 mesh. rev-vdW-DF2 and vdW-DF2 each relaxed the lowest structure and its references again, with no search of its own (so a looser form may be lower in it) and with the slab scaled to its own lattice, at 510 eV (570 for vdW-DF2). The free adsorbate is in a box, at Γ with 0.01 eV of smearing. The DFT code's cutoffs are the middle of a smooth edge, and its single points have its search for lower electronic states. The slab's runs have no spin.", "slab": "The slab was cut from the bulk crystal, with 7 atomic layers, of which 4 are Ti. The lowest 3 are held at the bulk's places. A held layer of O covers its back. Its cell has 48 Ti, 36 N, 24 O and 4 H, and one adsorbate on one side, which is 1.08 per nm².", "search": "The learned potential PET-MAD with D3 and another learned potential proposed poses from 208 starts and 48 further moves. DFT took a few steps in 10 trials, and went on to relax 5. The search was for the whole molecule, and didn't look for its reactions, whose products may lie much lower. Starts were put in contact, so a barrier may lie between the gas and a structure here.", "known_errors": "This sort of face wasn't checked against measurements. On others r²SCAN+rVV10 mostly bound small adsorbates too strongly, with mean errors of 23% for atoms, radicals and CO on bare metals, 31% for other molecules there and 41% on bare conducting compounds. Against the RPA on its own structures, on Cu, Ru, Mo and TiN, r²SCAN+rVV10 bound molecules more strongly by 0.42 eV on average (44%, in 38 cases), and atoms and radicals by 0.45 eV (12%, in 17). rev-vdW-DF2 did so by 21% and 13%. In 70 random cases, two searches that were at least as thorough as this one differed by over 0.05 eV in five (by up to 1.2 eV, or about 50%), and in a sixth only one of them found a minimum with the molecule whole. So a lower structure is missed in a few per cent or more. In 25 cases, 1.3 to 2 times the area moved the energy by 0.02 eV on average (1%), and 0.19 at most. On ten metallic faces two more held layers moved CO's and O's energies by 0.06 eV on average (2%), and by 0.13 at most.", "notes": ["The full, ordered layer is an idealised ending."], "adsorption_energy_eV": {"r²SCAN+rVV10": -0.71, "rev-vdW-DF2": -0.68, "vdW-DF2": -0.6}, "agreement": "The 3 functionals agree on the sign. They span 0.11 eV, or 15% of r²SCAN+rVV10's value.", "log10_of_the_desorption_rate_per_s": {"about": "Only an estimate, which takes the binding energy for the barrier. Its prefactor of 1e15 per second is assumed, and could be off by two or three powers of ten. Each 0.1 eV of error in the energy is about another, and r²SCAN+rVV10 mostly binds too strongly, so the true rate is probably higher, and may lie outside the range. A reaction may come first.", "150 °C": {"r²SCAN+rVV10": 7, "range_over_the_functionals": [7, 8]}, "300 °C": {"r²SCAN+rVV10": 9, "range_over_the_functionals": [9, 10]}}, "in_r²SCAN+rVV10": {"geometry": {"about": "A bond here is a distance within 0.4 Å of the sum of two covalent radii, or 0.3 Å with H.", "binding": "No atom of it is within bonding distance of the surface. It donates 1 hydrogen bond and accepts 1 hydrogen bond.", "hydrogen_bonds_ang": [{"surface O–H···O": 1.64}, {"adsorbate O–H···O": 1.85}], "height_of_its_lowest_O_over_the_outermost_O_ang": 2.25, "its_most_changed_bonds_free_and_adsorbed_ang": {"O–H": [[0.96, 0.978]], "C–O": [[1.42, 1.429]], "C–H": [[1.095, 1.094], [1.095, 1.094], [1.088, 1.089]]}, "largest_move_in_the_slab_but_for_H_ang": {"Ti": 0.04}, "shortest_distance_to_its_periodic_images_ang": 8.27}, "parts_of_the_energy_eV": {"straining_the_slab": 0.11, "straining_the_adsorbate": 0.01, "joining_the_two_in_those_shapes": -0.83}, "rVV10's_term_within_the_whole_eV": -0.17, "bader_charges_e": {"net_on_the_adsorbate's_atoms": 0.02, "at_its_closest_bonds_before_and_after": {"surface H (which had bonds to 1 O)": [0.61, 0.65], "adsorbate O (which had bonds to 1 C and 1 H)": [-1.11, -1.16], "adsorbate H (which had bonds to 1 O)": [0.56, 0.61], "surface O (which had bonds to 3 Ti)": [-1.23, -1.27]}}, "dipole_of_the_free_adsorbate_debye": 1.6, "work_function_clean_and_covered_eV": [3.53, 3.54], "d_band_centre_of_the_clean_site_from_the_fermi_level_eV": {"Ti": 0.76}, "vibrations": {"about": "Harmonic and unscaled. The slab is fixed. Modes against the surface are rough, and those under 100 cm⁻¹ aren't listed.", "free_per_cm": [3829, 3113, 3035, 2982, 1507, 1494, 1472, 1373, 1172, 1082, 1041, 301], "adsorbed_per_cm": [3476, 3115, 3065, 2997, 1511, 1491, 1464, 1422, 1181, 1125, 1039, 785, 218, 179, 129, 110], "change_of_zero_point_energy_on_adsorption_eV": 0.06}, "structure": {"about": "In Å, from the slab's nearest atom, with z along the outward normal.", "cell_ang": [[10.347, 0.0, 0.0], [-5.174, 8.961, 0.0], [0.0, 0.0, 27.0]], "adsorbate": ["C -1.62 0.46 1.98", "O -0.93 -0.55 1.24", "H -2.09 1.18 1.31", "H -2.37 0.01 2.64", "H -0.87 0.97 2.59", "H -1.56 -0.97 0.62"], "nearest_atoms_of_the_slab": ["H 0.00 0.00 0.00", "O -2.34 -1.33 -1.02", "O -2.35 1.65 -1.05", "O 0.24 0.15 -0.96", "Ti -1.54 0.17 -2.11", "O 0.24 -2.82 -1.05", "Ti -1.44 -2.76 -2.08", "H -4.97 0.16 0.02", "H -2.34 -4.34 0.02", "Ti -4.02 -1.40 -2.07", "H -2.35 4.65 0.02", "O -4.93 0.16 -0.94", "O -2.34 -4.32 -0.94", "Ti 1.14 -1.39 -2.06", "O 0.24 3.15 -1.05"]}}, "as_the_other_functionals_relaxed_it": {"rev-vdW-DF2": {"lattice_longer_by_percent": 0.1, "distance_from_its_H_to_Ti_ang": 2.96}, "vdW-DF2": {"lattice_longer_by_percent": 2.5, "distance_from_its_H_to_Ti_ang": 3.11}}, "orbital_levels_from_the_vacuum_eV": {"about": "An empty level within 1.2 eV of the vacuum is left out.", "r²SCAN+rVV10": {"free_adsorbate": {"highest_filled": -6.6}}}, "runs_below": "They are those on the slab with its adsorbate, and any that ran out of memory. The references' had like inputs, and are left out with their warnings. The first steps were stopped after six on purpose, which the DFT code can call a failure.", "run_times": ["relaxations with a learned potential, and not DFT (118 atoms): 29 s on one shared H100.", "search for poses with the learned potential PET-MAD-S 1.6.0 and D3 (118 atoms): 1,031 s on 16 vCPUs (Intel Xeon).", "r²SCAN+rVV10 first steps from several poses in the DFT code, 3 runs (118 atoms): 300 to 678 s each on 8 vCPUs (AMD EPYC).", "r²SCAN+rVV10 relaxation, 4 runs (118 atoms): 57 to 567 s each on 8 vCPUs (AMD EPYC).", "r²SCAN+rVV10 forces at displaced structures, for vibrations, in the DFT code (118 atoms): 1,706 s on 8 vCPUs (AMD EPYC).", "r²SCAN+rVV10 single point, 2 runs (118 atoms): 419 to 524 s each on 8 vCPUs (AMD EPYC, Intel Xeon).", "rev-vdW-DF2 relaxation (118 atoms): 134 s on 8 vCPUs (AMD EPYC).", "rev-vdW-DF2 single point (118 atoms): 84 s on 8 vCPUs (AMD EPYC).", "vdW-DF2 relaxation (118 atoms): 226 s on 8 vCPUs (AMD EPYC).", "vdW-DF2 single point (118 atoms): 109 s on 8 vCPUs (AMD EPYC)."]}